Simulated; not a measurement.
{"formula": "Ca2PdSn2", "space_group": "C2/m", "property": "relaxed structure and formation energy", "method": {"name": "r²SCAN", "program": "dft", "known_error": "On alloys and other crystals with few anions or none in our tests, it missed measured formation enthalpies by 0.05 eV per atom and volumes by 1.5% on average. Its competing phases and elements may have used any of our builds. Put on one zero, their energies agreed within 0.13 meV per atom in nine of ten, but about one magnetic run in fifty ended in another state."}, "notes": ["A learned potential took the relaxation's first steps, and DFT finished it. No distortion of lower symmetry was looked for, except any that an order of spins or orbitals brings, so the crystal may be unstable against one.", "The values with spin–orbit coupling rest on a further run, with no atom moved. All the others leave it out.", "The hull is built from a list of measured and predicted phases of these elements, in the same method. Most of those were relaxed by a learned potential and then loosely by DFT, which in a few left the potential's cell as it was.", "In our tests the cohesive energies of 22 transition metals missed by 0.4 eV per atom on average, and a compound carries its elements' errors in proportion.", "The states at the Fermi level are averaged over about 0.1 eV.", "A label such as Ca1 counts that element's sites, in the structure's order.", "The formation energy is relative to fcc Ca, fcc Pd (ferromagnetic in r²SCAN, unlike the real metal; the moments lower that metal by about 10 meV per Pd atom) and grey Sn.", "Our list of phases has no other structure of this formula, so none was compared.", "r²SCAN puts grey tin, the reference for Sn, about 0.1 eV per atom too far below white tin, the metal (against the real difference in Mehl et al., arXiv:2010.07168). So a metal's formation energy can be about 0.1 eV too high for each Sn atom, as our fit to measured intermetallics also finds, with a wide scatter. That changes its energy above the hull only where elemental Sn is a competing phase."], "values": {"formation_energy_eV_per_atom": -0.804, "energy_above_hull_meV_per_atom": 6, "cohesive_energy_eV_per_atom": 3.76, "band_gap_eV": 0.0, "states_at_fermi_level_per_eV_per_atom": 0.38, "unenhanced_sommerfeld_coefficient_mJ_per_K2_per_mol_of_atoms": 0.89, "density_g_per_cm3": 5.46, "volume_Å3_per_atom": 25.81, "magnetic_order": "none", "formation_energy_with_spin_orbit_eV_per_atom": -0.803, "band_gap_with_spin_orbit_eV": 0.0, "states_at_fermi_level_with_spin_orbit_per_eV_per_atom": 0.38, "dimensions_of_bonding": 3, "is_polar": false, "nearest_neighbours_Å": {"Pd–Sn": 2.67, "Ca–Sn": 3.23}, "neighbours": {"Ca1": "7 Sn at 3.23 to 3.46 Å, 4 Pd (1 at 3.26, 2 at 3.30 and 1 at 3.50 Å) and 4 Ca (1 at 3.80, 1 at 3.82 and 2 at 4.04 Å)", "Ca2": "6 Sn at 3.25 to 3.33 Å, 2 Pd at 3.39 Å and 6 Ca at 3.73 to 4.12 Å", "Pd": "4 Sn (2 at 2.67, 1 at 2.74 and 1 at 2.81 Å) and 6 Ca at 3.26 to 3.50 Å", "Sn1": "3 Pd (2 at 2.67 and 1 at 2.81 Å), 1 Sn at 3.05 Å and 6 Ca at 3.27 to 3.46 Å", "Sn2": "1 Pd at 2.74 Å, 1 Sn at 2.91 Å and 7 Ca at 3.23 to 3.33 Å"}, "shortest_distances_of_other_pairs_Å": {"Pd–Pd": 3.94}, "lowest_mixture_of_other_formulas": [{"formula": "Ca3PdSn3", "space_group": "C2/m", "share_of_atoms": 0.7, "formation_energy_eV_per_atom": -0.795, "structure_is_from": "Alexandria"}, {"formula": "CaPdSn", "space_group": "Pnma", "share_of_atoms": 0.3, "formation_energy_eV_per_atom": -0.843, "structure_is_from": "the Materials Project"}], "energy_above_that_mixture_meV_per_atom": 6}, "structure": {"cell": {"a": 11.176, "b": 4.653, "c": 11.139, "beta": 116.97}, "sites": [["Ca", "4i", 0.0055, 0, 0.331], ["Ca", "4i", 0.1845, 0, 0.1112], ["Pd", "4i", 0.2783, 0, 0.6532], ["Sn", "4i", 0.3475, 0, 0.4404], ["Sn", "4i", 0.4794, 0, 0.1198]], "relaxed_in": "r²SCAN", "before_relaxation": {"source": "a calculated one from the Open Quantum Materials Database", "space_group": "C2/m", "cell": {"a": 11.174, "b": 4.661, "c": 11.156, "beta": 116.68}, "sites": [["Ca", "4i", 0.002, 0, 0.3293], ["Ca", "4i", 0.1836, 0, 0.112], ["Pd", "4i", 0.28, 0, 0.6574], ["Sn", "4i", 0.3469, 0, 0.4422], ["Sn", "4i", 0.4761, 0, 0.1184]]}}, "notes_on_the_results": {"notes": ["The relaxed crystal is itself among the listed phases, one from OQMD.", "No moments survive from a start with parallel spins."]}, "run_times": {"relaxation_and_ground_state": ["The learned potential PET-MAD, first guess at the structure, which DFT may not use (10 atoms): 15 s on 4 vCPUs (AMD EPYC).", "r²SCAN single point, 2 runs (10 atoms): 11 s (128 k-points, light settings) and 24 s (40 k-points, spin-polarised) on 4 vCPUs (AMD EPYC).", "r²SCAN single point, 2 runs (10 atoms): 9 s (128 k-points, spin-polarised, light settings) and 14 s (450 k-points) on 16 vCPUs (AMD EPYC).", "r²SCAN relaxation (10 atoms, 192 k-points, 6 steps): 20 s on 16 vCPUs (AMD EPYC).", "r²SCAN single point with band energies (10 atoms, 200 k-points, bands at 278 k-points): 30 s on 16 vCPUs (Intel Xeon).", "r²SCAN single point with density of states (10 atoms, 100 k-points, 800-point k-mesh for the density of states): 20 s on 16 vCPUs (AMD EPYC).", "r²SCAN+SOC single point with density of states (10 atoms, 100 k-points, 800-point k-mesh for the density of states): 53 s on 16 vCPUs (AMD EPYC).", "Together these used 42 vCPU-minutes."]}}